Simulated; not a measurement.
{"formula": "Si2CN4", "space_group": "Aea2", "property": "a dopant's or impurity's charge states, levels and formation energy", "of": {"defect": "interstitial Fe"}, "series": ["Guests between the atoms in Si2CN4 (Aea2)", "Fe between the atoms in different crystals"], "results": {"r²SCAN": {"method": {"name": "r²SCAN supercell at one k-point, searched from several starting structures in PBEsol, corrected for its size, and set against HSE06's band edges, with the energies of the states that are stable or nearly so from a larger supercell of 168 atoms", "program": "VASP 6.6.1 for the supercells and the alignment of the band edges, and our DFT code for the host's permittivities, gap in HSE06 and competing phases, with our own scripts for the search, the relaxations and the size correction", "known_error": "As it's run here, against 10 measured levels of interstitials (all in Si or Ge), this method was 0.08 eV off on average, or 7% of the gap (18% at worst), where guessing mid-gap is 27% off. Any that it didn't find in the gap (2) count as at its edge. That passed our mark. The tests of the method as it's run here weren't blind: the calculation, and our rules for which values count, were refined after results on those cases had been seen, though nothing was fitted to them. Formation energies were checked only for 8 interstitial 3d metals in Si, and were 0.43 eV (16%) from measured ones on average, and mostly too low.", "formation_energies": "They are VASP's, all raised by 0.01 eV, which is our DFT code's difference from it on single points at a charge of +1, each with its own elements. That is because VASP's PAW files here are lighter."}, "values": {"host_band_gap_in_HSE06_eV": 5.77, "stable_charges": [2, 1, 0, -1, -2, -3], "transition_levels": [{"charges": "+2/+1", "above_valence_band_eV": 1.88, "below_conduction_band_eV": 3.89}, {"charges": "+1/0", "above_valence_band_eV": 3.04, "below_conduction_band_eV": 2.74}, {"charges": "0/-1", "above_valence_band_eV": 3.62, "below_conduction_band_eV": 2.15}, {"charges": "-1/-2", "above_valence_band_eV": 4.46, "below_conduction_band_eV": 1.31}, {"charges": "-2/-3", "above_valence_band_eV": 5.43, "below_conduction_band_eV": 0.35}], "formation_energy_with_fermi_level_at_valence_band_top_eV": {"+3": -1.38, "+2": -1.73, "+1": 0.15, "0": 3.19, "-1": 6.81, "-2": 11.27, "-3": 16.69, "-4": 23.37}, "formation_energy_with_fermi_level_in_mid_gap_eV": 3.04, "growth_for_these_energies": {"chemical_potentials_from_elements_at_0_K_eV": {"Fe": -0.31}, "in_equilibrium_with": ["the phases into which the crystal would decompose, in its place", "solid FeN from the Materials Project"]}, "unpaired_electrons": {"+2": 4, "+1": 3, "0": 2, "-1": 3, "-2": 2, "-3": 1}, "capture_of_a_carrier": {"charge_before": 0, "captures": "hole", "zero_phonon_line_eV": 3.04, "relaxation_energy_eV": 1.79, "mean_phonon_energy_meV": 59, "huang_rhys_factor": null, "classical_barrier_to_nonradiative_capture_eV": 0.21, "emission_peak_if_radiative_eV": 1.24, "emission_width_at_300_K_eV": 0.85}}, "bader_charges": {"method": "Bader's partition of r²SCAN's density in our DFT code, on VASP's structures and spins, in units of e. They are usually much smaller than formal charges.", "by_the_cell's_charge": {"+2": {"guest": 1.34, "nearest_neighbours": [{"element": "N", "count": 5, "mean_charge": -1.87, "in_the_perfect_crystal": -1.93}]}, "+1": {"guest": 1.12, "nearest_neighbours": [{"element": "C", "count": 1, "mean_charge": 1.46, "in_the_perfect_crystal": 1.94}, {"element": "N", "count": 4, "mean_charge": -1.92, "in_the_perfect_crystal": -1.96}]}, "0": {"guest": 0.9, "nearest_neighbours": [{"element": "C", "count": 2, "mean_charge": 1.38, "in_the_perfect_crystal": 1.94}, {"element": "N", "count": 2, "mean_charge": -1.74, "in_the_perfect_crystal": -1.81}]}, "−1": {"guest": 1.12, "nearest_neighbours": [{"element": "C", "count": 3, "mean_charge": 1.3, "in_the_perfect_crystal": 1.94}, {"element": "N", "count": 3, "mean_charge": -1.8, "in_the_perfect_crystal": -1.81}]}, "−2": {"guest": 0.97, "nearest_neighbours": [{"element": "C", "count": 3, "mean_charge": 1.19, "in_the_perfect_crystal": 1.94}, {"element": "N", "count": 3, "mean_charge": -1.85, "in_the_perfect_crystal": -1.81}]}, "−3": {"guest": 0.83, "nearest_neighbours": [{"element": "C", "count": 3, "mean_charge": 1.08, "in_the_perfect_crystal": 1.94}, {"element": "N", "count": 2, "mean_charge": -1.89, "in_the_perfect_crystal": -1.81}]}}}, "second_code": {"method": "Our DFT code repeated the stable states in r²SCAN as single points on VASP's structures and spins, with its own PAW files and its own energies of the elements. It then searched each for a lower electronic state, with the spin free and the atoms held. The structures, the band edges, any change in a larger supercell and any hydrogen-like estimate are taken from the first calculation, so those aren't checked.", "levels_above_valence_band": {"(+2/+1)": {"VASP_eV": 1.88, "dft_eV": 1.95, "difference_as_percent_of_the_gap": 1.2}, "(+1/0)": {"VASP_eV": 3.04, "dft_eV": 3.04, "difference_as_percent_of_the_gap": 0.0}, "(0/−1)": {"VASP_eV": 3.62, "dft_eV": 3.66, "difference_as_percent_of_the_gap": 0.7}, "(−1/−2)": {"VASP_eV": 4.46, "dft_eV": 4.45, "difference_as_percent_of_the_gap": -0.2}, "(−2/−3)": {"VASP_eV": 5.43, "dft_eV": 5.44, "difference_as_percent_of_the_gap": 0.2}}, "formation_energy_from_the_elements_in_mid_gap": {"VASP_eV": 2.71, "dft_eV": 2.73, "difference_as_percent": 0.5}, "search_by_charge": {"+2": "It found no state more than 0.05 eV lower.", "+1": "It found no state more than 0.05 eV lower.", "0": "It found no state more than 0.05 eV lower.", "−1": "It found no state more than 0.05 eV lower.", "−2": "It found no state more than 0.05 eV lower.", "−3": "It found no state more than 0.05 eV lower."}}}, "HSE06": {"method": {"name": "HSE06 supercell at one k-point, with the atoms relaxed from where r²SCAN left them after a search in PBEsol, and also from where the other hybrid did, and corrected for its size, with r²SCAN's changes of energy in a larger supercell of 168 atoms", "program": "Our DFT code, after the semilocal runs in VASP 6.6.1, with our own scripts for the search, the relaxations and the size correction", "known_error": "As it's run here, against 9 measured levels of interstitials (all in Si or Ge), this method was 0.13 eV off on average, or 12% of the gap (28% at worst), where guessing mid-gap is 26% off. Any that it didn't find in the gap (2) count as at its edge. That missed our pass mark, since it lacked over a fifth of the levels. It gave no value for 1 more. The tests of the method as it's run here weren't blind: the calculation, and our rules for which values count, were refined after results on those cases had been seen, though nothing was fitted to them."}, "values": {"host_band_gap_eV": 5.78, "stable_charges": [2, 1, 0, -1, -2, -3], "transition_levels": [{"charges": "+2/+1", "above_valence_band_eV": 2.27, "below_conduction_band_eV": 3.51}, {"charges": "+1/0", "above_valence_band_eV": 3.34, "below_conduction_band_eV": 2.44}, {"charges": "0/-1", "above_valence_band_eV": 3.78, "below_conduction_band_eV": 2.0}, {"charges": "-1/-2", "above_valence_band_eV": 4.62, "below_conduction_band_eV": 1.16}, {"charges": "-2/-3", "above_valence_band_eV": 5.62, "below_conduction_band_eV": 0.16}], "capture_of_a_carrier": {"charge_before": 0, "captures": "hole", "zero_phonon_line_eV": 3.34, "relaxation_energy_eV": 2.09, "mean_phonon_energy_meV": 64, "huang_rhys_factor": null, "classical_barrier_to_nonradiative_capture_eV": 0.19, "emission_peak_if_radiative_eV": 1.25, "emission_width_at_300_K_eV": 0.94}}}, "DD-RSH-CAM": {"method": {"name": "DD-RSH-CAM supercell at one k-point, with the atoms relaxed from where r²SCAN left them after a search in PBEsol, and also from where the other hybrid did, and corrected for its size, with r²SCAN's changes of energy in a larger supercell of 168 atoms", "program": "Our DFT code, after the semilocal runs in VASP 6.6.1, with our own scripts for the search, the relaxations and the size correction", "known_error": "As it's run here, against 9 measured levels of interstitials (all in Si or Ge), this method was 0.23 eV off on average, or 20% of the gap (54% at worst), and mostly too high, where guessing mid-gap is 26% off. Any that it didn't find in the gap (2) count as at its edge. That missed our pass mark, since it lacked over a fifth of the levels. It gave no value for 1 more. The tests of the method as it's run here weren't blind: the calculation, and our rules for which values count, were refined after results on those cases had been seen, though nothing was fitted to them."}, "values": {"host_band_gap_eV": 7.46, "stable_charges": [3, 2, 1, -1, -3, -4], "further_charges_may_be_stable": true, "transition_levels": [{"charges": "+3/+2", "above_valence_band_eV": 0.01, "below_conduction_band_eV": 7.45}, {"charges": "+2/+1", "above_valence_band_eV": 3.78, "below_conduction_band_eV": 3.68}, {"charges": "+1/-1", "above_valence_band_eV": 4.79, "below_conduction_band_eV": 2.66}, {"charges": "-1/-3", "above_valence_band_eV": 6.34, "below_conduction_band_eV": 1.12}, {"charges": "-3/-4", "above_valence_band_eV": 7.17, "below_conduction_band_eV": 0.29}], "capture_of_a_carrier": {"charge_before": 1, "captures": "hole", "zero_phonon_line_eV": 3.78, "relaxation_energy_eV": 2.36, "mean_phonon_energy_meV": 89, "huang_rhys_factor": 26.5, "classical_barrier_to_nonradiative_capture_eV": 0.21, "emission_peak_if_radiative_eV": 1.42, "emission_width_at_300_K_eV": 1.11}}}}, "agreement": "The functionals r²SCAN, HSE06 and DD-RSH-CAM agree that this defect can turn positive (a donor level) or negative (an acceptor level), but not on its charges: in r²SCAN and HSE06 it is stable at a charge of +2, +1, 0, −1, −2 and −3; in DD-RSH-CAM at +3, +2, +1, −1, −3 and −4. A level counts here however deep it is, and needn't dope the crystal. Further charges may be stable in DD-RSH-CAM. Of the levels that can be compared, (+2/+1) differs most: r²SCAN, HSE06 and DD-RSH-CAM put it 33%, 39% and 51% of the way up their gaps, and differ by 18% of the gap. These results aren't independent: the hybrids start from r²SCAN's structures and spins, or from each other's, and try no other charge, and r²SCAN takes HSE06's band edges. At a charge of 0, −3 and −4 the two hybrids ended in different structures. Each tried the other's only where its notes say so, and no value of r²SCAN's comes from either. At a charge of 0 their spins differ, with a net moment of 2 μB in r²SCAN, 2 μB in HSE06 and 4 μB in DD-RSH-CAM. At a charge of −3 their spins differ, with a net moment of 1 μB in r²SCAN, 1 μB in HSE06 and 3 μB in DD-RSH-CAM. At a charge of −4 their spins differ, with a net moment of 0 μB in r²SCAN, 0 μB in HSE06 and 4 μB in DD-RSH-CAM.", "formation_energy_from_the_elements_in_mid_gap": {"about": "The guest comes from its element at 0 K, and any atom that it replaces returns to its own, so no compound limits their chemical potentials. The Fermi level is in the middle of HSE06's gap, and each method has its own lowest charge there. The elements have r²SCAN's structures and magnetic orders in each method, but for weak moments and moves worth under 0.05 eV, and any change that r²SCAN found in a larger supercell is added in each. Unless it's noted otherwise, the r²SCAN and rev-vdW-DF2 values are VASP's, shifted by our DFT code's difference from it on single points in r²SCAN. The HSE06 value comes from the same code and supercells as its levels, with no dispersion forces. The rev-vdW-DF2 value comes from single points in VASP on r²SCAN's structures and spins, at each charge within 0.5 eV of the lowest in r²SCAN. HSE06's and rev-vdW-DF2's formation energies haven't been checked against measurements. The charge in mid-gap is +1 in r²SCAN, +1 in HSE06, 0 in rev-vdW-DF2. HSE06's value rests on elemental Fe, and a hybrid is poorly suited to a magnetic metal.", "r²SCAN": {"program": "VASP, shifted towards our DFT code", "charge": 1, "energy_eV": 2.73}, "HSE06": {"program": "our DFT code", "charge": 1, "energy_eV": 2.25, "by_charge_with_fermi_level_at_valence_band_top_eV": {"+2": -2.91, "+1": -0.64, "0": 2.7, "−1": 6.48, "−2": 11.11, "−3": 16.73}}, "rev-vdW-DF2": {"program": "VASP, shifted towards our DFT code", "charge": 0, "energy_eV": 2.81}, "agreement": {"on_the_sign": "they agree", "spread_eV": 0.56, "spread_as_percent_of_the_mean_size": 22}}, "explaining_quantities": {"about": "These are for the first supercell, and the charges that came out stable, except those whose energy is only an estimate. Each functional relaxes from the last one's structure, and stops once it's predicted to gain under 8 meV more (16 in r²SCAN, after its first step), so distances may be a few hundredths of an Å off its own minimum, or still the last one's. One k-point can split bonds that should be equal, by as much as 6% for a soft centre in a narrow gap, and so a splitting of that size doesn't show a real distortion. A guest's move off its site may be false too. Orbitals are Kohn–Sham ones at the supercell's one k-point, which misses the band edges, and count from that functional's own valence-band top with no correction for the cell's charge, so they aren't transition levels. The nearest atoms needn't all be bonded.", "host_band_edges_on_r²SCAN's_structure_with_the_mean_potentials_aligned": {"r²SCAN": {"valence_band_top_eV": 0.0, "conduction_band_bottom_eV": 4.94}, "HSE06": {"valence_band_top_eV": -0.61, "conduction_band_bottom_eV": 5.17}}, "host_static_permittivity_in_r²SCAN_principal_values": [5.0, 5.1, 8.9], "r²SCAN": {"moments_and_shares": "within VASP's atomic spheres", "by_charge": {"+2": {"nearest_atoms_Å": {"N": [2.12, 2.15, 2.17, 2.21, 2.29]}, "largest_move_of_a_host_atom_Å": 0.55, "the_cell's_moment_μB": 4, "moment_on_the_guest_μB": 3.52, "highest_filled_orbital": {"eV": 0.49, "percent_on_the_guest": 96}, "lowest_empty_orbital": {"eV": 1.74, "percent_on_the_guest": 95}}, "+1": {"nearest_atoms_Å": {"N": [2.03, 2.2, 2.22, 2.42, 2.48], "C": [2.08]}, "largest_move_of_a_host_atom_Å": 0.54, "the_cell's_moment_μB": 3, "moment_on_the_guest_μB": 3.02, "highest_filled_orbital": {"eV": 1.6, "percent_on_the_guest": 94}, "lowest_empty_orbital": {"eV": 3.33, "percent_on_the_guest": 83}}, "0": {"nearest_atoms_Å": {"N": [1.9, 1.94], "C": [1.96, 1.98]}, "largest_move_of_a_host_atom_Å": 0.39, "the_cell's_moment_μB": 2, "moment_on_the_guest_μB": 2.35, "highest_filled_orbital": {"eV": 1.52, "percent_on_the_guest": 90}, "lowest_empty_orbital": {"eV": 3.31, "percent_on_the_guest": 89}}, "-1": {"nearest_atoms_Å": {"C": [1.99, 2.04, 2.05], "N": [2.04, 2.05, 2.06]}, "largest_move_of_a_host_atom_Å": 0.67, "the_cell's_moment_μB": 3, "moment_on_the_guest_μB": 2.86, "highest_filled_orbital": {"eV": 2.15, "percent_on_the_guest": 20}, "lowest_empty_orbital": {"eV": 3.4, "percent_on_the_guest": 87}}, "-2": {"nearest_atoms_Å": {"C": [1.89, 1.93, 1.93], "N": [2.09, 2.13, 2.23]}, "largest_move_of_a_host_atom_Å": 0.73, "the_cell's_moment_μB": 2, "moment_on_the_guest_μB": 2.13, "highest_filled_orbital": {"eV": 2.76, "percent_on_the_guest": 83}, "lowest_empty_orbital": {"eV": 3.9, "percent_on_the_guest": 91}}, "-3": {"nearest_atoms_Å": {"C": [1.83, 1.86, 1.87], "N": [2.14, 2.19, 2.27]}, "largest_move_of_a_host_atom_Å": 0.78, "the_cell's_moment_μB": 1, "moment_on_the_guest_μB": 1.1, "highest_filled_orbital": {"eV": 3.22, "percent_on_the_guest": 92}, "lowest_empty_orbital": {"eV": 4.66, "percent_on_the_guest": 69}}}}, "HSE06": {"moments_and_shares": "Hirshfeld's and Voronoi's, in our DFT code", "by_charge": {"+2": {"nearest_atoms_Å": {"N": [2.11, 2.14, 2.17, 2.18, 2.3]}, "largest_move_of_a_host_atom_Å": 0.53, "the_cell's_moment_μB": 4, "moment_on_the_guest_μB": 3.61, "highest_filled_orbital": {"eV": -0.12, "percent_on_the_guest": 0}, "lowest_empty_orbital": {"eV": 3.68, "percent_on_the_guest": 81}}, "+1": {"nearest_atoms_Å": {"N": [1.98, 2.21, 2.23, 2.38], "C": [2.09]}, "largest_move_of_a_host_atom_Å": 0.46, "the_cell's_moment_μB": 3, "moment_on_the_guest_μB": 3.15, "highest_filled_orbital": {"eV": 1.51, "percent_on_the_guest": 39}, "lowest_empty_orbital": {"eV": 4.74, "percent_on_the_guest": 20}}, "0": {"nearest_atoms_Å": {"N": [1.88, 1.92], "C": [1.96, 1.98]}, "largest_move_of_a_host_atom_Å": 0.39, "the_cell's_moment_μB": 2, "moment_on_the_guest_μB": 2.48, "highest_filled_orbital": {"eV": 1.47, "percent_on_the_guest": 28}, "lowest_empty_orbital": {"eV": 4.55, "percent_on_the_guest": 21}}, "-1": {"nearest_atoms_Å": {"C": [1.97, 1.99], "N": [2.04, 2.07, 2.39]}, "largest_move_of_a_host_atom_Å": 0.69, "the_cell's_moment_μB": 3, "moment_on_the_guest_μB": 2.97, "highest_filled_orbital": {"eV": 2.72, "percent_on_the_guest": 12}, "lowest_empty_orbital": {"eV": 5.56, "percent_on_the_guest": 55}}, "-2": {"nearest_atoms_Å": {"C": [1.9, 1.94, 1.94], "N": [2.07, 2.08, 2.14]}, "largest_move_of_a_host_atom_Å": 0.76, "the_cell's_moment_μB": 2, "moment_on_the_guest_μB": 2.24, "highest_filled_orbital": {"eV": 2.51, "percent_on_the_guest": 11}, "lowest_empty_orbital": {"eV": 5.48, "percent_on_the_guest": 39}}, "-3": {"nearest_atoms_Å": {"C": [1.82, 1.87, 1.87], "N": [2.12, 2.18]}, "largest_move_of_a_host_atom_Å": 0.78, "the_cell's_moment_μB": 1, "moment_on_the_guest_μB": 1.18, "highest_filled_orbital": {"eV": 2.91, "percent_on_the_guest": 63}, "lowest_empty_orbital": {"eV": 5.88, "percent_on_the_guest": 12}}}}, "DD-RSH-CAM": {"moments_and_shares": "Hirshfeld's and Voronoi's, in our DFT code", "by_charge": {"+3": {"nearest_atoms_Å": {"N": [2.04, 2.04, 2.05, 2.05]}, "largest_move_of_a_host_atom_Å": 0.56, "the_cell's_moment_μB": 5, "moment_on_the_guest_μB": 4.4, "highest_filled_orbital": {"eV": -0.11, "percent_on_the_guest": 0}, "lowest_empty_orbital": {"eV": 4.03, "percent_on_the_guest": 78}}, "+2": {"nearest_atoms_Å": {"N": [2.14, 2.17, 2.19, 2.21, 2.38]}, "largest_move_of_a_host_atom_Å": 0.47, "the_cell's_moment_μB": 4, "moment_on_the_guest_μB": 3.75, "highest_filled_orbital": {"eV": -0.13, "percent_on_the_guest": 0}, "lowest_empty_orbital": {"eV": 6.54, "percent_on_the_guest": 48}}, "+1": {"nearest_atoms_Å": {"N": [2.03, 2.23, 2.24, 2.3], "C": [2.17]}, "largest_move_of_a_host_atom_Å": 0.49, "the_cell's_moment_μB": 3, "moment_on_the_guest_μB": 3.52, "highest_filled_orbital": {"eV": 1.87, "percent_on_the_guest": 18}, "lowest_empty_orbital": {"eV": 6.28, "percent_on_the_guest": 17}}, "-1": {"nearest_atoms_Å": {"C": [2.03, 2.06], "N": [2.09, 2.17, 2.34]}, "largest_move_of_a_host_atom_Å": 0.62, "the_cell's_moment_μB": 3, "moment_on_the_guest_μB": 3.46, "highest_filled_orbital": {"eV": 3.35, "percent_on_the_guest": 14}, "lowest_empty_orbital": {"eV": 6.67, "percent_on_the_guest": 11}}, "-3": {"nearest_atoms_Å": {"C": [2.01, 2.07, 2.16], "N": [2.43]}, "largest_move_of_a_host_atom_Å": 0.48, "the_cell's_moment_μB": 3, "moment_on_the_guest_μB": 3.58, "highest_filled_orbital": {"eV": 3.55, "percent_on_the_guest": 10}, "lowest_empty_orbital": {"eV": 6.9, "percent_on_the_guest": 12}}, "-4": {"nearest_atoms_Å": {"C": [2.05, 2.05, 2.06], "N": [2.75]}, "largest_move_of_a_host_atom_Å": 0.49, "the_cell's_moment_μB": 4, "moment_on_the_guest_μB": 3.76, "highest_filled_orbital": {"eV": 3.95, "percent_on_the_guest": 14}, "lowest_empty_orbital": {"eV": 7.67, "percent_on_the_guest": 2}}}}}, "structure": {"host": {"relaxed_in": "r²SCAN", "relaxed_by": "our DFT code", "cell": {"a": 5.467, "b": 13.926, "c": 4.85}, "sites": [["Si", "8b", 0.097, 0.2023, 0], ["C", "4a", 0, 0, 0.0491], ["N", "8b", 0.0282, 0.0856, 0.0553], ["N", "8b", 0.1257, 0.228, 0.6543]], "starting_structure": "a calculated one from the Materials Project"}, "defect_in_r²SCAN": {"supercell_vectors_Å": [[10.935, 0.0, 0.0], [5.467, -6.963, -7.274], [5.467, 6.963, -7.274]], "the_16_nearest_atoms_from_the_guest_by_charge_Å": {"+2": [["N", 0.25, 0.03, -2.1], ["N", 0.24, 0.07, 2.13], ["N", -2.17, 0.0, 0.0], ["N", 0.87, -1.96, 0.53], ["N", 2.28, 0.2, 0.03], ["C", -2.39, 1.22, 0.0], ["C", 0.15, 1.23, -2.42], ["C", 0.18, 1.26, 2.46], ["Si", 2.41, -1.52, -0.21], ["Si", 0.75, -1.6, 2.25], ["Si", -0.32, -3.04, -0.2], ["C", 2.82, 1.32, 0.03], ["Si", 0.75, -1.58, -2.6], ["N", -0.45, -2.59, -1.86], ["N", -1.82, -2.63, 0.57], ["Si", -2.96, -1.59, -0.2]], "+1": [["N", -2.01, -0.28, 0.03], ["C", -1.84, 0.98, -0.03], ["N", 0.42, -0.16, -2.16], ["N", 0.43, -0.11, 2.17], ["N", 1.03, -2.13, 0.49], ["N", 2.48, 0.03, 0.0], ["C", 0.37, 1.09, 2.42], ["C", 0.34, 1.04, -2.45], ["Si", 0.91, -1.77, 2.19], ["Si", 2.55, -1.69, -0.25], ["N", -2.25, 2.15, -0.05], ["C", 3.01, 1.14, -0.01], ["Si", -0.13, -3.22, -0.25], ["Si", 0.91, -1.76, -2.64], ["Si", -2.78, -1.8, -0.23], ["N", -1.66, -2.9, 0.52]], "0": [["N", 1.58, 0.05, -1.05], ["N", -1.34, -0.04, 1.4], ["C", 1.2, 1.27, -0.89], ["C", -1.05, 1.2, 1.18], ["N", 0.69, -2.45, -0.44], ["Si", -1.86, -1.65, 1.24], ["Si", 1.97, -1.59, -1.25], ["N", -2.02, -1.99, -0.46], ["N", 1.5, 2.46, -1.1], ["N", -1.24, 2.37, 1.59], ["Si", -0.8, -2.95, -1.22], ["Si", 0.88, -2.93, 1.22], ["N", -0.65, -2.65, 1.97], ["N", 2.08, -1.95, 1.97], ["N", -1.44, 0.02, -3.3], ["C", -1.31, 1.22, -3.39]], "-1": [["C", -1.79, 0.87, -0.04], ["C", 0.41, 0.87, -1.79], ["N", 0.61, -0.38, 1.91], ["N", 0.66, -0.41, -1.89], ["C", 0.39, 0.9, 1.8], ["N", -2.02, -0.4, 0.01], ["N", 1.29, -2.53, 0.5], ["N", -2.34, 2.01, -0.04], ["Si", 1.08, -1.98, 2.13], ["N", 3.09, -0.41, 0.07], ["N", 0.39, 1.9, -2.54], ["N", 0.41, 1.93, 2.54], ["Si", -2.65, -1.95, -0.22], ["Si", 1.08, -1.93, -2.57], ["N", -1.49, -3.03, 0.52], ["C", 3.35, 0.77, 0.02]], "-2": [["C", -1.76, 0.69, 0.03], ["C", 0.33, 0.71, 1.76], ["C", 0.38, 0.69, -1.77], ["N", 0.62, -0.61, -1.9], ["N", 0.56, -0.57, 1.97], ["N", -2.16, -0.55, 0.1], ["N", -2.34, 1.84, 0.06], ["N", 1.26, -2.76, 0.53], ["N", 0.35, 1.73, 2.54], ["N", 0.38, 1.68, -2.59], ["N", 3.08, -0.63, 0.08], ["Si", 1.03, -2.15, 2.14], ["C", 3.31, 0.55, 0.03], ["Si", -2.68, -2.09, -0.2], ["Si", 1.03, -2.11, -2.55], ["Si", 2.73, -2.27, -0.22]], "-3": [["C", -1.69, 0.69, 0.03], ["C", 0.38, 0.63, -1.71], ["C", 0.37, 0.65, 1.71], ["N", 0.69, -0.66, -1.91], ["N", 0.62, -0.63, 2.0], ["N", -2.2, -0.54, 0.07], ["N", -2.33, 1.83, 0.07], ["N", 0.43, 1.67, 2.53], ["N", 0.39, 1.61, -2.57], ["N", 3.13, -0.7, 0.08], ["N", 1.34, -2.88, 0.55], ["Si", 1.08, -2.19, 2.14], ["Si", -2.62, -2.08, -0.19], ["C", 3.36, 0.48, 0.04], ["Si", 1.08, -2.14, -2.54], ["N", -1.48, -3.22, 0.53]]}}}, "notes": {"on all the methods": ["Charges from +4 to −4 were calculated, in a supercell of 84 atoms whose images lie 10.9 Å apart. There, at one mean-value k-point, away from Γ, VASP relaxed 167 defect structures with PBEsol, and then, with r²SCAN, the best at each charge that the defect held. A relaxation stops, often at its first step in the second functional, once it is predicted to gain under 4 meV more in the first or 8 meV in the second (16 after its first step), and that gain is counted. One that runs out of steps may have up to 50 meV left. The size correction (after Kumagai and Oba) uses a static permittivity of 5.0 to 8.9 by axis. Of the structures in PBEsol, 76 began from random places, at charges of +3, +2, +1, 0, −1, −2 and −3. Where PBEsol left other forms near the best there, the lowest few were relaxed in r²SCAN too. Last, 14 in PBEsol began from the best structure of a nearby charge. That stage, with its finds carried to nearby charges, lowered the first supercell's own state by 0.12 eV at 0. Since the first supercell's size can decide between close structures, four more of them, at charges of +1 and 0, were relaxed in r²SCAN in a larger one too. No clearly lower state came of that.", "Only its likeliest places and some random ones were calculated, so a lower one may have been missed.", "A guest that takes a host atom's site, and leaves that atom between the others, can count as this defect too, but the search often misses such forms. The values aren't compared with those of the two as separate defects, which may cost less.", "Only the nearest neighbours are listed, so longer bonds may be left out.", "Every value leaves out spin–orbit coupling, which in r²SCAN hardly changes the host's gap.", "The host was relaxed with its symmetry kept. On a coarser k-mesh that both codes took, VASP's gap with the supercell's PAW files differs from our DFT code's in HSE06 by +0.001 eV (+0.0%), and in DD-RSH-CAM by +0.026 eV (+0.4%).", "DD-RSH-CAM's share of exact exchange comes from the electronic permittivity in r²SCAN, and wasn't made self-consistent. Fitted to the screening in the random-phase approximation on r²SCAN's bands, its inverse range is 1.31 Å⁻¹.", "The search can still miss a lower structure. In 91 settled defects of a random sample, twelve further random starting structures at each charge that they held lowered the least energy at some Fermi level by over 0.1 eV in 11, in r²SCAN's first supercell. The median of those falls was 0.4 eV (17% of the gap), and the largest 1.9 eV. Counting unstable charges too, 27 of 424 states fell by over 0.1 eV. This record's values include no such further random structures.", "At a charge of 0, the stage with random starts replaced the search's earlier state, for a gain of under 0.5 eV. That earlier state may not have gone on to any larger supercell or hybrid, where it could be the lower. ", "To scale any error here, 0.1 eV is 1.7% of this crystal's gap in HSE06. The tests and other runs of ours that the methods' notes cite mostly used earlier builds of the programs."], "on r²SCAN": ["Aligned by the mean electrostatic potential, HSE06's valence-band top lies 0.61 eV below r²SCAN's, and its conduction-band bottom 0.23 eV above r²SCAN's, whose gap is 4.94 eV with the supercell's settings. Unless it is said below, a deep level stays put while those edges move, so its depth changes by that edge's shift.", "With r²SCAN, VASP also relaxed the states that are stable or nearly so in a larger supercell, of 168 atoms whose images lie 13.9 Å apart, and corrected them likewise. That changed their energies by −0.03 eV at +2, −0.07 eV at +1, +0.03 eV at 0, −0.03 eV at −1, −0.07 eV at −2 and −0.08 eV at −3. The results include those changes, while the structures and the relaxation that follows a capture are the first cell's. Any other charge takes the change of the nearest one that was repeated. Counting from the valence-band top, the first cell alone gave (+2/+1) at 1.92 eV; (+1/0) at 2.94 eV; (0/−1) at 3.69 eV; (−1/−2) at 4.50 eV; (−2/−3) at 5.43 eV. A still larger cell might move (+1/0) by up to as much again, either way.", "At a charge of +2, with four unpaired electrons and 93% of the atoms' spin on one Fe, it has 5 N at 2.12 to 2.29 Å. At a charge of +1, with three unpaired electrons and 92% of the atoms' spin on one Fe, it has 4 N at 2.03 to 2.42 Å and 1 C at 2.08 Å. At a charge of 0, with two unpaired electrons and 88% of the atoms' spin on one Fe, it has 2 N at 1.90 to 1.94 Å and 2 C at 1.97 Å. At a charge of −1, with three unpaired electrons and 87% of the atoms' spin on one Fe, it has 3 C at 1.99 to 2.05 Å and 3 N at 2.05 Å. At a charge of −2, with two unpaired electrons and 88% of the atoms' spin on one Fe, it has 3 C at 1.89 to 1.93 Å and 3 N at 2.09 to 2.23 Å, and 2 C atoms have moved 0.6 to 0.7 Å towards it.", "By these energies the crystal can't form from N₂ at 1000 K and 1 bar (−1.03 eV for N), so, of the growths that its competing phases allow, the one that needs the least of that gas is taken, whether or not it is the best. These energies put the crystal 82 meV per atom above its competing phases of other formulas, so it is taken as level with them, which narrows the chemical potentials' range or fixes them. From its element at 0 K, whatever else that would form, it costs 0.31 eV less.", "At a charge of 0 the defect can capture a hole from the valence-band top, which frees 3.04 eV. The atoms then move, by 11.0 amu^½ Å in mass-weighted distance, and give 1.79 eV to phonons, so the emission peaks at 1.24 eV. Of that relaxation, 0.25 eV is the correction for the cell's size, mostly for the ions' polarisation beyond it. The motion and its forces are only those within the cell. By the forces that set off that motion, the phonons' mean energy is 59 meV. That makes the band 0.76 eV wide at half its height in the cold, and 0.85 eV at 300 K. The two states' parabolas cross 0.21 eV up, which is the classical barrier to capture without light. Any error in HSE06's gap passes into these energies. Stiff modes rule the phonons' mean energy, and far softer ones the atoms' motion, so that Huang–Rhys factor can't be trusted. This isn't the light of a transition within Fe's own d or f shells, which wasn't calculated. The hole is taken from its band's edge, though by this method it first traps itself in this crystal, by 0.30 eV, which would lower the zero-phonon line by as much. In our tests of an earlier version of this method in GaN, emission peaks were 0.15 to 0.9 eV too low, or 4 to 26% of its gap.", "Where Fe has a partly filled d or f shell, its levels are less sure, since r²SCAN misplaces such a shell.", "With the Fermi level less than 0.87 eV above the valence-band top, or less than 0.21 eV below the conduction-band bottom, its energy is below zero, so it would form until it had pushed the Fermi level back. No growth is in equilibrium with so unstable a crystal. ", "The size correction reaches 4.3 eV in the first supercell, so the energy at a charge of +3, −3 and −4 is less sure. By this method, the last electron at a charge of −2 and −3 is bound hardly more deeply, if at all, than one that traps itself in the perfect crystal, which gains 1.38 eV with its self-interaction avoided. So it may belong or pass to the host, and those charges may not be stable. Its structure at a charge of −3 isn't described here, and may differ by bonds that are broken or made. HSE06 often makes so wide a gap too narrow, by a few tenths of an eV or, in the widest, by over 2 eV, so levels may lie further from one edge or both than is given, and one just inside the true gap may be missed. The edges' error also passes into the formation energies of charged states, and of those with a shallow or localised carrier.", "The chemical potentials rest on energies at 0 K in r²SCAN, by our DFT code, of the elements, the host and any competing phases, each relaxed within its symmetry and searched for lower magnetic states in small cells. Those phases were picked from lists of known and predicted crystals by earlier calculations and learned potentials' estimates, so one may have been missed. Unmeasured cells that seem to be only the host with a little of the guest weren't counted."], "on HSE06": ["Our DFT code then relaxed the perfect cell and 14 of the defect's structures in HSE06, on the same lattice. The perfect cell's atoms moved by up to 0.01 Å, which gained 0.07 eV, and the defect's structures were given the same moves beforehand. The valence-band top and the gap of 5.78 eV are HSE06's by our DFT code for the crystal's own cell, whose atoms were relaxed likewise, but on a k-mesh and with its symmetry kept. That widened the gap by 0.01 eV.", "At each structure's end our DFT code searched for a lower electronic state, with the net spin free. The atoms were held in that search, so it can miss a state that is lower only once they have moved. For the states that count it found none more than 0.03 eV lower.", "At a charge of 0 the defect was also relaxed from the structure and spin that it has in DD-RSH-CAM, which gave no clearly lower state that it holds tightly. At a charge of −1 the defect was also relaxed from the structure and spin that it has in DD-RSH-CAM, which gave the state that counts, whose gain on relaxing is from there. At a charge of −2 the defect was also relaxed from the structure and spin that it has in DD-RSH-CAM, which gave no clearly lower state that it holds tightly. At a charge of −3 the defect was also relaxed from the structure and spin that it has in DD-RSH-CAM, which gave no clearly lower state that it holds tightly. At a charge of −4 the defect was also relaxed from the structure and spin that it has in DD-RSH-CAM, which gave no clearly lower state that it holds tightly.", "With r²SCAN, VASP also relaxed the states that are stable or nearly so in a larger supercell, of 168 atoms whose images lie 13.9 Å apart, and corrected them likewise. That changed their energies by −0.03 eV at +2, −0.07 eV at +1, +0.03 eV at 0, −0.03 eV at −1, −0.07 eV at −2 and −0.08 eV at −3. HSE06 wasn't run in that cell, and its energies at those charges are given the same changes. A still larger cell might move a level by up to as much again, either way. Any other charge takes the change of the nearest one that was repeated.", "As the Fermi level rises through the gap, the defect's charge goes from +2 to +1, then 0, then −1, then −2, then −3. (+2/+1) lies 2.27 eV above the valence-band top and 3.51 eV below the conduction-band bottom. (+1/0) lies 3.34 eV above the valence-band top and 2.44 eV below the conduction-band bottom. (0/−1) lies 3.78 eV above the valence-band top and 2.00 eV below the conduction-band bottom. (−1/−2) lies 4.62 eV above the valence-band top and 1.16 eV below the conduction-band bottom. (−2/−3) lies 5.62 eV above the valence-band top and 0.16 eV below the conduction-band bottom.", "Counting from the valence-band top, the study from r²SCAN's energies, in HSE06's gap of 5.77 eV on r²SCAN's structure, has (+2/+1) at 1.88 eV; (+1/0) at 3.04 eV; (0/−1) at 3.62 eV; (−1/−2) at 4.46 eV; (−2/−3) at 5.43 eV.", "At a charge of +2, with four unpaired electrons and 90% of the atoms' spin on one Fe, it has 5 N at 2.11 to 2.30 Å. At a charge of +1, with three unpaired electrons and 87% of the atoms' spin on one Fe, it has 4 N at 1.98 to 2.38 Å and 1 C at 2.09 Å. At a charge of 0, with two unpaired electrons and 82% of the atoms' spin on one Fe, it has 2 N at 1.88 to 1.92 Å and 2 C at 1.97 Å. At a charge of −1, with three unpaired electrons and 86% of the atoms' spin on one Fe, it has 2 C at 1.98 Å and 3 N at 2.04 to 2.39 Å. At a charge of −2, with two unpaired electrons and 83% of the atoms' spin on one Fe, it has 3 C at 1.90 to 1.94 Å and 3 N at 2.07 to 2.14 Å, and 2 C atoms have moved 0.7 to 0.8 Å towards it.", "The defect's own relaxation in HSE06 gained 0.04 eV at +3, 0.03 eV at +2, 0.06 eV at +1, 0.02 eV at 0, 0.11 eV at −1, 0.06 eV at −2, 0.03 eV at −3 and 0.05 eV at −4.", "At a charge of 0 the defect can capture a hole from the valence-band top, which frees 3.34 eV. The atoms then move, by 10.6 amu^½ Å in mass-weighted distance, and give 2.09 eV to phonons, so the emission peaks at 1.25 eV. Of that relaxation, 0.27 eV is the correction for the cell's size, mostly for the ions' polarisation beyond it. The motion and its forces are only those within the cell. By the forces that set off that motion, the phonons' mean energy is 64 meV. That makes the band 0.86 eV wide at half its height in the cold, and 0.94 eV at 300 K. The two states' parabolas cross 0.19 eV up, which is the classical barrier to capture without light. Any error in HSE06's gap passes into these energies. Stiff modes rule the phonons' mean energy, and far softer ones the atoms' motion, so that Huang–Rhys factor can't be trusted. This isn't the light of a transition within Fe's own d or f shells, which wasn't calculated. This hybrid's light, as it's calculated here, wasn't checked against measurement.", "Where Fe has a partly filled d or f shell, its levels are less sure, since its starting structures and spins come from semilocal functionals, and a hybrid too can misplace such a shell. That near the conduction-band bottom, and at so high a charge, (−2/−3) may not lie in the gap at all, given the error of the correction for the cell's size.", "In the study in r²SCAN, the last electron at a charge of −2 and −3 is bound hardly more deeply, if at all, than one that traps itself in the perfect crystal, which gains 1.38 eV with its self-interaction avoided. So it may belong or pass to the host, and those charges may not be stable. HSE06 often makes so wide a gap too narrow, by a few tenths of an eV or, in the widest, by over 2 eV, so levels may lie further from one edge or both than is given, and one just inside the true gap may be missed."], "on DD-RSH-CAM": ["Our DFT code then relaxed the perfect cell and 13 of the defect's structures in DD-RSH-CAM, on the same lattice. The perfect cell's atoms moved by up to 0.05 Å, which gained 0.35 eV, and the defect's structures were given the same moves beforehand. The valence-band top and the gap of 7.46 eV are DD-RSH-CAM's by our DFT code for the crystal's own cell, whose atoms were relaxed likewise, but on a k-mesh and with its symmetry kept. That widened the gap by 0.04 eV. DD-RSH-CAM's share of exact exchange falls from 100% at short range to 30% at long range, which is the inverse of the crystal's electronic permittivity, and is half way between at 0.4 Å.", "At each structure's end our DFT code searched for a lower electronic state, with the net spin free. The atoms were held in that search, so it can miss a state that is lower only once they have moved. At a charge of −3 the state that counts is that search's, with three unpaired electrons, and lies 1.16 eV below the state with one unpaired electron from which the search began, which is part of its gain on relaxing. At a charge of −4 the state that counts is that search's, with four unpaired electrons, and lies 2.40 eV below the state with no net spin from which the search began, which is part of its gain on relaxing.", "At a charge of −1 the defect was also relaxed from the structure and spin that it has in HSE06, which gave no clearly lower state that it holds tightly. At a charge of −2 the defect was also relaxed from the structure and spin that it has in HSE06, which gave no clearly lower state that it holds tightly. At a charge of −3 the defect was also relaxed from the structure and spin that it has in HSE06, which gave no clearly lower state that it holds tightly.", "With r²SCAN, VASP also relaxed the states that are stable or nearly so in a larger supercell, of 168 atoms whose images lie 13.9 Å apart, and corrected them likewise. That changed their energies by −0.03 eV at +2, −0.07 eV at +1, +0.03 eV at 0, −0.03 eV at −1, −0.07 eV at −2 and −0.08 eV at −3. DD-RSH-CAM wasn't run in that cell, and its energies at those charges are given the same changes. A still larger cell might move a level by up to as much again, either way. Any other charge takes the change of the nearest one that was repeated.", "As the Fermi level rises through the gap, the defect's charge goes from +3 to +2, then +1, then −1, then −3, then −4. (+3/+2) lies 0.01 eV above the valence-band top and 7.45 eV below the conduction-band bottom. (+2/+1) lies 3.78 eV above the valence-band top and 3.68 eV below the conduction-band bottom. (+1/−1) lies 4.79 eV above the valence-band top and 2.66 eV below the conduction-band bottom. It takes more than one electron at once (negative U), and there the charge 0 lies 0.26 eV higher. (−1/−3) lies 6.34 eV above the valence-band top and 1.12 eV below the conduction-band bottom. It takes more than one electron at once, but there the charge −2 lies 0.04 eV higher, so near that a negative U isn't shown. (−3/−4) lies 7.17 eV above the valence-band top and 0.29 eV below the conduction-band bottom.", "Counting from the valence-band top, the study from r²SCAN's energies, in HSE06's gap of 5.8 eV, has (+2/+1) at 1.88 eV; (+1/0) at 3.04 eV; (0/−1) at 3.62 eV; (−1/−2) at 4.46 eV; (−2/−3) at 5.43 eV. That puts (+2/+1) 3.89 eV, (+1/0) 2.74 eV, (0/−1) 2.15 eV, (−1/−2) 1.31 eV and (−2/−3) 0.35 eV below HSE06's conduction-band bottom.", "At a charge of +2, with four unpaired electrons and 94% of the atoms' spin on one Fe, it has 5 N at 2.14 to 2.38 Å. At a charge of +3, with five unpaired electrons and 88% of the atoms' spin on one Fe, it has 4 N at 2.05 Å. At a charge of +1, with three unpaired electrons and 83% of the atoms' spin on one Fe, it has 4 N at 2.03 to 2.30 Å and 1 C at 2.17 Å. At a charge of −1, with three unpaired electrons and 85% of the atoms' spin on one Fe, it has 2 C at 2.03 to 2.06 Å and 3 N at 2.09 to 2.34 Å. At a charge of −3, with three unpaired electrons and 82% of the atoms' spin on one Fe, it has 3 C at 2.01 to 2.16 Å and 1 N at 2.43 Å.", "The defect's own relaxation in DD-RSH-CAM gained 0.17 eV at +3, 0.15 eV at +2, 0.30 eV at +1, 0.30 eV at 0, 0.67 eV at −1, 0.32 eV at −2, 1.45 eV at −3 and 2.97 eV at −4.", "At a charge of +1 the defect can capture a hole from the valence-band top, which frees 3.78 eV. The atoms then move, by 2.3 amu^½ Å in mass-weighted distance, and give 2.36 eV to phonons, so the emission peaks at 1.42 eV. Of that relaxation, 0.27 eV is the correction for the cell's size, mostly for the ions' polarisation beyond it. The motion and its forces are only those within the cell. By the forces that set off that motion, the phonons' mean energy is 89 meV, and so the Huang–Rhys factor is 26. That makes the band 1.08 eV wide at half its height in the cold, and 1.11 eV at 300 K. The two states' parabolas cross 0.21 eV up, which is the classical barrier to capture without light. Any error in DD-RSH-CAM's gap passes into these energies. Stiff modes rule the phonons' mean energy, so the Huang–Rhys factor is a lower bound. This isn't the light of a transition within Fe's own d or f shells, which wasn't calculated. This hybrid's light, as it's calculated here, wasn't checked against measurement.", "Where Fe has a partly filled d or f shell, its levels are less sure, since its starting structures and spins come from semilocal functionals, and a hybrid too can misplace such a shell. That near the valence-band top, and at so high a charge, (+3/+2) may not lie in the gap at all, given the error of the correction for the cell's size. That near the conduction-band bottom, and at so high a charge, (−3/−4) may not lie in the gap at all, given the error of the correction for the cell's size.", "In the study in r²SCAN, the last hole at a charge of +3 is bound hardly more deeply, if at all, than one that traps itself in the perfect crystal, which gains 0.30 eV with its self-interaction avoided. So it may belong or pass to the host, and that charge may not be stable. In the study in r²SCAN, the last electron at a charge of −3 and −4 is bound hardly more deeply, if at all, than one that traps itself in the perfect crystal, which gains 1.38 eV with its self-interaction avoided. So it may belong or pass to the host, and those charges may not be stable."]}, "run_times": ["HSE06 single point, with a search for lower states, in our DFT code, 2 runs (84 to 85 atoms): 339 to 368 s each on 8 vCPUs (AMD EPYC, Intel Xeon).", "HSE06 relaxation, with a search for lower states, in our DFT code, 16 runs (84 to 85 atoms): 338 to 2,922 s each on 8 vCPUs (AMD EPYC, Intel Xeon).", "HSE06 band edges of the host in our DFT code (14 atoms): 15 s on 16 vCPUs (AMD EPYC).", "HSE06 relaxation of the host's own cell in our DFT code (14 atoms): 46 s on 8 vCPUs (Intel Xeon).", "HSE06 band edges of the host in our DFT code (14 atoms): 40 s on 8 vCPUs (AMD EPYC).", "DD-RSH-CAM single point, with a search for lower states, in our DFT code, 2 runs (84 to 85 atoms): 771 to 1,640 s each on 8 vCPUs (AMD EPYC, Intel Xeon).", "DD-RSH-CAM relaxation, with a search for lower states, in our DFT code, 15 runs (84 to 85 atoms): 698 to 24,515 s each on 8 vCPUs (AMD EPYC, Intel Xeon).", "DD-RSH-CAM band edges of the host in our DFT code (14 atoms): 22 s on 16 vCPUs (AMD EPYC).", "DD-RSH-CAM relaxation of the host's own cell in our DFT code (14 atoms): 86 s on 8 vCPUs (AMD EPYC).", "DD-RSH-CAM band edges of the host in our DFT code (14 atoms): 120 s on 8 vCPUs (Intel Xeon).", "HSE06 single point of a reference in our DFT code (1 atoms): 76 s on 8 vCPUs (AMD EPYC).", "r²SCAN single point, with a search for lower states, in our DFT code, 7 runs (84 to 85 atoms): 43 to 153 s each on 8 vCPUs (AMD EPYC, Intel Xeon).", "r²SCAN single point of a reference in our DFT code (1 atoms): 4 s on 8 vCPUs (AMD EPYC)."]}